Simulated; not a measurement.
{"formula": "Na4Au2SbP", "space_group": "Amm2", "property": "band gap", "method": {"name": "HSE06, without phonons or spin–orbit coupling, but for the values that name the coupling", "program": "dft", "known_error": "In our tests on 27 semiconductors to which it gave under 1 eV, HSE06 missed the measured gap by 0.2 eV on average."}, "notes": ["The change that spin–orbit coupling makes to the gap is from HSE06 made self-consistent with it.", "In our tests on 16 gaps under 4 eV, HSE06 with the coupling was 0.2 eV narrower than measured on average, and it can be 1 eV narrower in an ionic crystal.", "Coordinates of k are in the reciprocal axes of the conventional cell."], "values": {"band_gap_eV": 0.73, "gap_type": "indirect, but nearly direct", "valence_top_at": "zone-boundary point k = (0, 1, 0)", "conduction_bottom_at": "Γ", "least_direct_gap_eV": 0.75, "least_direct_gap_at": "zone-boundary point k = (0, 1, 0)", "band_gap_with_spin_orbit_eV": 0.61, "gap_type_with_spin_orbit": "indirect", "least_direct_gap_with_spin_orbit_eV": 0.65}, "structure": {"cell": {"a": 5.776, "b": 8.979, "c": 7.274}, "sites": [["Na", "4d", 0, 0.1743, 0], ["Na", "4e", 0.5, 0.1835, 0.303], ["Au", "4c", 0.2511, 0, 0.6828], ["Sb", "2a", 0, 0, 0.3717], ["P", "2b", 0.5, 0, 0.9456]], "relaxed_in": "r²SCAN", "starting_structure": "a calculated one from the Open Quantum Materials Database"}, "ground_state": {"method": "r²SCAN", "program": "dft", "energy_above_hull_meV_per_atom": 10, "band_gap_eV": 0.53, "band_gap_with_spin_orbit_eV": 0.4, "magnetic_order": "none"}, "notes_on_the_results": {"notes": ["The coupling changes the ground state's gap by at most a third, and on average narrows its direct gaps by under a third of the least one, so the bands are taken not to be inverted by it."]}, "run_times": {"this_property": ["HSE06 single point with band energies, 2 runs (8 atoms): 24 s (64 k-points, bands at 2 k-points) and 31 s (105 k-points, bands at 5 k-points) on 16 vCPUs (Intel Xeon).", "HSE06+SOC single point with band energies (8 atoms, 64 k-points, bands at 1 k-point): 57 s on 16 vCPUs (AMD EPYC).", "Together these used 30 vCPU-minutes."]}}